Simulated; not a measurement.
{"formula": "Y3Rh3Zn", "space_group": "Cmcm", "property": "plasma frequency and Fermi velocity", "method": {"name": "r²SCAN", "program": "The DFT code and BoltzTraP2 26.3.1", "known_error": "In our tests on 28 metals, its plasma frequencies missed the measured ones by 13% in the median and were mostly too high, most of all in the magnets Fe and FeSn, at 1.7 and 2.6 times the measured."}, "notes": ["BoltzTraP2 interpolated the bands from 2354 irreducible k-points. The sums over the Fermi surface are at 300 K, without spin–orbit coupling. The plasma frequency is Drude's, unscreened. All electrons are taken to have one mean free path λ, which isn't calculated. Correlations that make electrons heavier are left out."], "structure": {"cell": {"a": 4.086, "b": 10.17, "c": 13.648}, "sites": [["Y", "4c", 0, 0.0244, 0.25], ["Y", "8f", 0, 0.3027, 0.1034], ["Rh", "4c", 0, 0.7475, 0.25], ["Rh", "8f", 0, 0.4091, 0.5893], ["Zn", "4a", 0, 0, 0]], "relaxed_in": "r²SCAN", "starting_structure": "a calculated one from the Alexandria database"}, "values": {"plasma_frequency_eV": 3.06, "rms_fermi_velocity_1e5_m_per_s": 3.46, "resistivity_times_mean_free_path_1e-16_ohm_m2": 19.6, "lowest_plasma_frequency_eV": 2.76, "highest_plasma_frequency_eV": 3.55, "resistivity_times_mean_free_path_along_best_axis_1e-16_ohm_m2": 14.8, "resistivity_times_mean_free_path_along_worst_axis_1e-16_ohm_m2": 24.9}, "ground_state": {"method": "r²SCAN", "program": "dft", "energy_above_hull_meV_per_atom": 25, "magnetic_order": "none"}, "notes_on_the_results": {"notes": ["The plasma frequency is 3.55 eV along a, 2.80 along c and 2.76 along b, with a root mean square of 3.06. On their own k-mesh, these sums have 0.61 states per eV and atom at the Fermi level.", "The resistivity times λ is 14.8 × 10⁻¹⁶ Ω m² along a, 22.1 along c and 24.9 along b, with a harmonic mean of 19.6."]}, "run_times": {"this_property": ["r²SCAN single point with band energies, 11 runs (14 atoms, 160 k-points): from 11 s (bands at 60 k-points) to 49 s (bands at 947 k-points) on 16 vCPUs (AMD EPYC), summing to 6.4 min.", "BoltzTraP2, band interpolation and Boltzmann transport, 5 runs (14 atoms): from 2 s (8 bands, 60 irreducible k-points) to 28 s (10 bands, 2,354 irreducible k-points) on 4 vCPUs (Intel Xeon), summing to 42 s.", "Together these used 1.8 vCPU-hours."]}}